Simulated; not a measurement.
{"formula": "Li2Ba2TeO6", "space_group": "R-3m", "property": "effective masses", "method": {"name": "r²SCAN without spin–orbit coupling or phonons, as the bare bands' conductivity masses, averaged over each edge's carriers at 300 K", "program": "The DFT code and BoltzTraP2 26.3.1", "known_error": "In our tests against HSE06 with spin–orbit coupling, r²SCAN's mean masses were 8% off for the electrons of 12 semiconductors and 13% off for the holes of nine, which were mostly too light."}, "notes": ["A carrier's mass is the harmonic mean over directions.", "The distance to the next band is the least at one k-point, among the states within 0.1 eV of the edge.", "The remaining notes are on the crystal's structure and ground state.", "The gap in r²SCAN is typically 20 to 30% too narrow, by our tests."], "values": {"electron_mass_mₑ": 0.52, "electron_masses_by_direction_mₑ": {"in the ab plane": 0.62, "along c": 0.4}, "electron_density_of_states_mass_mₑ": 0.52, "effective_density_of_conduction_states_at_300_K_per_cm3": 9.5e+18, "conduction_bottom_at": "Γ", "distance_to_the_next_conduction_band_eV": 1.73, "hole_mass_mₑ": 2.5, "hole_masses_by_direction_mₑ": {"in the ab plane": 2.1, "along c": 3.9}, "hole_density_of_states_mass_mₑ": 3.2, "effective_density_of_valence_states_at_300_K_per_cm3": 1.4e+20, "valence_top_at": "Γ", "distance_to_the_next_valence_band_eV": 0.03}, "structure": {"cell": {"a": 5.789, "c": 15.433}, "sites": [["Li", "6c", 0, 0, 0.4215], ["Ba", "6c", 0, 0, 0.2321], ["Te", "3a", 0, 0, 0], ["O", "18h", 0.1548, 0.8452, 0.0744]], "relaxed_in": "r²SCAN", "starting_structure": "a calculated one from the Alexandria database"}, "ground_state": {"method": "r²SCAN", "program": "dft", "energy_above_hull_meV_per_atom": 4, "magnetic_order": "none"}, "run_times": {"this_property": ["r²SCAN single point with band energies, 3 runs (11 atoms, 4×4×4 k-mesh): from 9 s (bands at 22 k-points) to 23 s (bands at 112 k-points) on 4 vCPUs (Intel Xeon), summing to 52 s.", "r²SCAN single point with band energies, 3 runs (11 atoms, 4×4×4 k-mesh): from 7 s to 9 s (both of those: bands at 320 k-points) on 16 vCPUs (Intel Xeon), summing to 25 s.", "BoltzTraP2, band interpolation and Boltzmann transport (11 atoms, 4 bands, 392 irreducible k-points): 25 s on 4 vCPUs (AMD EPYC).", "Together these used 12 vCPU-minutes."]}}